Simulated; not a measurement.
{"step": "CH2C(O)CHCHCHCH* + O* → CHCHCHCHC(CH)O* + OH*", "face": "Ir(211)", "about": "Part of a network of reactions for the thermal atomic layer deposition of Ir on itself. The slab was cut from the crystal at rev-vdW-DF2's lattice (a = 3.859 Å), and is 8.5 Å thick, with its lowest 50% of atoms held. It has (111) terraces three atoms wide, between (100) steps. In rev-vdW-DF2's tests of this slab with Cl, CO and an adatom, a finer k-mesh than the energies' moved an energy of adsorption by up to 0.008 eV (0.4%), a wider cell (where the site was the same) by 0.009 eV (0.5%), and more held layers by 0.02 eV (1.2%), where the percentages are of those energies' mean size.", "method": "Plane-wave PAW DFT in our DFT code. rev-vdW-DF2 made the structures and vibrations, from starts that learned potentials proposed, and r²SCAN+rVV10, optB88-vdW and RPBE are single points on those structures. optB88-vdW is close kin to rev-vdW-DF2, so their agreement shows little, and RPBE has no dispersion, so it binds large fragments too weakly. A star marks what is adsorbed. Each fragment is alone in its cell on a clean face, where a film that grows is crowded and rough. Energies are electronic, with no zero-point energy unless they say so. The slab is Ir72, with its lowest 36 atoms held, in a cell of 1.09 nm² by 25 Å, with a dipole correction. Its k-mesh is 2×2 shifted for structures and 3×3 shifted for energies, which are extrapolated from a Gaussian smearing of 0.2 eV. Each energy had a search for lower electronic states. rev-vdW-DF2's also tested for a magnet, and the other methods have spin only where it found one. Wavenumbers are with the slab held still, so by the reduced mass the stretch of a bond to one of its atoms is too low, by up to about half where that atom is much the lighter. Reactants and products are each at their lowest found, and apart, from runs that aren't among those timed here. Atoms count as bonded within 1.22 times the sum of their covalent radii plus 0.1 Å, and hollows of different stacking aren't told apart.", "search": "The learned potential PET-MAD began 18 scans and 40 guesses with the bonds half made, and refined the lowest, which it also tried at 24 other places. Another learned potential climbed from 32 copies of the lowest tops. DFT tried 2 of the lowest paths, and a lower one may exist. Moves between sites and conformers are taken to be faster than the step. One calculator jumped between all these structures, which is the likely cause of any warning on its trajectory's energy.", "known_errors": ["Against 15 barriers of small molecules on Ru, Rh, Ir and NiAl, derived from measurements (three are those of functionals that match molecular beams, one of them RPBE), the mean absolute error was 0.41 eV (46% of the mean size) in rev-vdW-DF2, 0.50 (55%) in r²SCAN+rVV10, 0.35 (39%) in optB88-vdW and 0.16 (18%) in RPBE. On average rev-vdW-DF2 put the 7 from the gas 0.56 eV (77%) too low, the 5 splittings on the surface 0.29 eV (31%) too low and the 3 recombinations 0.28 eV (22%) too high. In rev-vdW-DF2, 29 differences between them of over 0.2 eV (0.87 on average) were 58% off, and 86% had the right sign. So rev-vdW-DF2 missed our pass mark (0.2 eV and 25%, with differences under 50% off and 85% right in sign). RPBE met it. Trends between faces are barely tested. No measured case had a halogen, a precursor or a large ligand, or was on Mo or a silicide.", "A random 162 steps were searched again on PET-MAD alone, about three times as hard and from another seed. In rev-vdW-DF2 its top was over 0.1 eV lower (about 14% of a typical barrier) in 24, and that much higher in 11. Only 10 of the lower ones were converged saddles that lead to the products, and those were at most 0.5 eV lower.", "As a test of the program alone, VASP made r²SCAN+rVV10 single points on the same structures for 1099 steps of smaller fragments without spin. Its barriers differed from our DFT code's by a mean 0.004 eV (0.6% of their mean size), and by at most 0.03."], "outcome": "The top is a saddle that was converged on DFT's forces, with a negative curvature along its mode. DFT relaxations from its two sides gave the structures before and after it. Those could stop at 0.05 eV/Å, so either may be a shelf and no true minimum.", "top_above_the_reactants_eV": {"rev-vdW-DF2": 1.83, "r²SCAN+rVV10": 1.86, "optB88-vdW": 1.94, "RPBE": 2.02, "range": "0.19 eV, 10% of their mean size (0.11 eV without RPBE)"}, "reaction_energy_eV": {"rev-vdW-DF2": -0.02, "r²SCAN+rVV10": -0.14, "optB88-vdW": 0.08, "RPBE": 0.14, "range": "0.28 eV, of values near zero (0.22 eV without RPBE)", "signs": "differ"}, "rates": {"about": "By transition-state theory, at kT/h over the highest in free energy of the top and the two sides, with no tunnelling, diffusion or count of equivalent paths. Where two fragments meet, a constant is per site, and is to be multiplied by both coverages. The adsorbate's atoms vibrate harmonically on a rigid slab, with imaginary modes and those under 50 cm⁻¹ raised to that, which understates the entropy of what is loosely bound.", "°C": [200, 300, 400], "forward": {"rev-vdW-DF2_zero_point_change_to_the_top_eV": -0.16, "rev-vdW-DF2_prefactor_over_the_top_at_300_°C_per_s": "1.2e+13", "log10_rate_constant_per_s": {"rev-vdW-DF2": [-4.7, -1.5, 0.7], "r²SCAN+rVV10": [-5.1, -1.8, 0.4], "optB88-vdW": [-6.0, -2.6, -0.2], "RPBE": [-6.8, -3.2, -0.7], "range": [2.1, 1.7, 1.4], "range_without_RPBE": [1.3, 1.1, 0.9]}}, "backward": {"rev-vdW-DF2_zero_point_change_to_the_top_eV": -0.17, "rev-vdW-DF2_prefactor_over_the_top_at_300_°C_per_s": "9.1e+12", "log10_rate_constant_per_s": {"rev-vdW-DF2": [-4.9, -1.8, 0.5], "r²SCAN+rVV10": [-6.6, -3.1, -0.7], "optB88-vdW": [-5.2, -2.0, 0.3], "RPBE": [-5.3, -2.1, 0.2], "range": [1.7, 1.3, 1.2], "range_without_RPBE": [1.7, 1.3, 1.2]}}}, "in_rev-vdW-DF2": {"apart": {"CH2C(O)CHCHCHCH*": "C to 2 Ir; C to 1 Ir (×4); O to 1 Ir", "O*": "O to 2 Ir", "CHCHCHCHC(CH)O*": "C to 2 Ir (×2); C to 1 Ir (×3); O to 1 Ir", "OH*": "O to 2 Ir"}, "along_the_path": {"before": {"eV_against_the_top_on_the_structures_mesh": -0.56, "parting_C10–H11_Å": 1.15, "forming_H11–O14_Å": 2.19, "bonded": "C to 2 Ir (×2); C to 1 Ir (×2); H to 1 Ir; O to 1 Ir; O to 2 Ir"}, "top": {"eV_against_the_top_on_the_structures_mesh": 0.0, "parting_C10–H11_Å": 1.34, "forming_H11–O14_Å": 1.38, "bonded": "C to 2 Ir (×2); C to 1 Ir (×2); H to 1 Ir; O to 1 Ir; O to 2 Ir"}, "after": {"eV_against_the_top_on_the_structures_mesh": -1.43, "parting_C10–H11_Å": 2.58, "forming_H11–O14_Å": 0.98, "bonded": "C to 2 Ir (×2); C to 1 Ir (×3); O to 1 Ir; O to 2 Ir"}}, "at_the_top": {"bonds_to_the_slab_Å": {"C1–Ir(s)": [2.01, 2.22], "C3–Ir(s)": [2.21], "C7–Ir(s)": [2.21], "C10–Ir(s)": [2.17, 2.19], "H11–Ir(s)": [1.94], "O13–Ir(s)": [2.16], "O14–Ir(s)": [1.93, 2.21]}, "own_bonds_Å": {"C1–C3": 1.43, "C3–C5": 1.44, "C5–C7": 1.45, "C7–C9": 1.48, "C9–C10": 1.46, "C10–H11": 1.34, "C9–O13": 1.28}, "bader_charge_e": -1.29, "bader_charges_e": {"C1": -0.26, "C3": -0.08, "C5": -0.05, "C7": -0.09, "C9": 0.78, "C10": -0.39, "O13": -1.06, "O14": -0.83}, "work_function_eV": {"clean": 5.53, "with_it": 4.94}, "d_band_centre_of_the_bonded_atoms_when_clean_eV": -2.0, "largest_move_of_a_slab_atom_Å": 0.12, "wavenumbers_cm-1": "1428i 123 152 171 197 241 244 270 279 342 385 418 469 497 537 575 594 627 657 695 782 841 869 888 906 980 1041 1077 1169 1183 1209 1239 1280 1365 1378 1386 1415 2875 3005 3028 3033 3046", "structure_Å": "C1 0.00 0.00 1.62; H2 0.66 0.74 2.08; C3 -1.33 -0.07 2.14; H4 -1.64 0.65 2.90; C5 -2.30 -1.08 1.80; H6 -3.33 -0.82 2.05; C7 -2.02 -2.46 1.47; H8 -1.07 -2.88 1.85; C9 -3.09 -3.46 1.31; C10 -4.40 -3.03 0.85; H11 -5.51 -3.34 1.53; H12 -4.67 -1.98 1.11; O13 -2.80 -4.70 1.46; O14 -6.88 -3.48 1.61; Ir(s) -1.45 0.71 0.09; Ir(s) 0.74 -1.06 0.08; Ir(s) -1.72 -1.92 -0.64; Ir(s) -4.22 -2.71 -1.29; Ir(s) -5.73 -4.57 0.05; Ir(s) -3.52 -6.19 0.07; Ir(s) -7.84 -2.76 0.10"}}, "run_times": ["a search for a fragment's poses with the learned potential PET-MAD (85 atoms): 856 s on 16 vCPUs (Intel Xeon).", "a search for a step's saddles with the learned potential PET-MAD (86 atoms): 762 s on 16 vCPUs (Intel Xeon).", "rev-vdW-DF2 search for a saddle and its ends in our DFT code, with the learned potential PET-MAD choosing the steps (86 atoms): 767 s on 16 vCPUs (AMD EPYC).", "rev-vdW-DF2 relaxation of a slab in our DFT code (72 atoms): 37 s on 16 vCPUs (AMD EPYC).", "rev-vdW-DF2 single point on a slab in our DFT code, with a search for lower electronic states, 3 runs (72 to 86 atoms): 23 to 1,311 s each on 16 vCPUs (AMD EPYC, Intel Xeon).", "r²SCAN+rVV10 single point on a slab in our DFT code, with a search for lower electronic states, 2 runs (72 to 86 atoms): 120 to 210 s each on 16 vCPUs (AMD EPYC).", "optB88-vdW single point on a slab in our DFT code, with a search for lower electronic states, 2 runs (72 to 86 atoms): 48 to 85 s each on 16 vCPUs (AMD EPYC, Intel Xeon).", "RPBE single point on a slab in our DFT code, with a search for lower electronic states, 2 runs (72 to 86 atoms): 37 to 64 s each on 16 vCPUs (AMD EPYC, Intel Xeon).", "searches for saddles and their ends with a learned potential, and not DFT (86 atoms): 17 s on one shared H100.", "rev-vdW-DF2 force constants of an adsorbate by finite differences in our DFT code, 3 runs (86 atoms): 471 to 1,452 s each on 16 vCPUs (AMD EPYC, Intel Xeon)."]}